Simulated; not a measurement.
{"formula": "C8H7BaNO5", "space_group": "P-1", "property": "refractive index and optical absorption", "method": {"name": "r²SCAN+rVV10 by independent particles, moved to HSE06's gap, without excitons, local fields, phonons or spin–orbit coupling", "program": "dft", "known_error": "In our tests on 54 crystals with direct gaps over 1.2 eV, it missed the refractive index measured below the gap by 3% on average, while Abbe numbers were about a quarter too high, and absorption near the edge was often only half the measured."}, "notes": ["Local fields would lower the index and the absorption most for light polarised perpendicular to its layers. In our tests on four layered semiconductors, that index less the one within the layers was 0.2 to 0.6 too high, so a large birefringence may be half the real one, and a small one many times too small or of the wrong sign.", "The onsets share the error of HSE06's gap. In our tests on 150 semiconductors to which it gave 1 to 4 eV, HSE06 missed the measured gap by 0.3 eV on average, and was up to about 1 eV too narrow in ionic ones.", "Coordinates of k are in the reciprocal axes of the conventional cell.", "The remaining notes are on the crystal's structure and ground state.", "The gap in r²SCAN+rVV10 is typically 20 to 30% too narrow, by our tests."], "values": {"refractive_index_at_long_wavelengths": 1.8, "electronic_permittivity": 3.22, "refractive_index_at_589_nm": 1.85, "refractive_index_at_589_nm_by_polarisation": {"at 19° from a": 1.57, "at 45° from b": 1.95, "at 36° from c": 1.99}, "birefringence_at_long_wavelengths": 0.374, "birefringence_at_589_nm": 0.424, "abbe_number": 20, "onset_of_direct_absorption_at_1_per_μm_eV": 3.86, "onset_above_band_gap_eV": 0.09, "onset_of_direct_absorption_at_10_per_μm_eV": 3.94, "direct_absorption_at_589_nm_per_μm": 0, "efficiency_of_an_ideal_solar_cell_0.5_μm_thick_by_direct_absorption_percent": 0.2}, "structure": {"cell": {"a": 7.531, "b": 7.895, "c": 8.303, "alpha": 79.67, "beta": 65.43, "gamma": 84.99}, "sites": [["Ba", "2i", 0.0456, 0.1001, 0.2136], ["C", "2i", 0.2032, 0.7262, 0.3374], ["C", "2i", 0.2418, 0.4801, 0.5582], ["C", "2i", 0.2542, 0.2337, 0.792], ["C", "2i", 0.2578, 0.5427, 0.3851], ["C", "2i", 0.2818, 0.3071, 0.6038], ["C", "2i", 0.3246, 0.435, 0.2552], ["C", "2i", 0.344, 0.1989, 0.4748], ["C", "2i", 0.3744, 0.2631, 0.2971], ["O", "2i", 0.1449, 0.8236, 0.4555], ["O", "2i", 0.1743, 0.6667, 0.9074], ["O", "2i", 0.2151, 0.0737, 0.8433], ["O", "2i", 0.2164, 0.778, 0.1795], ["O", "2i", 0.2681, 0.3279, 0.8927], ["N", "2i", 0.4387, 0.154, 0.1686], ["H", "2i", 0.21, 0.545, 0.9001], ["H", "2i", 0.1965, 0.5653, 0.6567], ["H", "2i", 0.1906, 0.6926, 1.0113], ["H", "2i", 0.3425, 0.4855, 0.1192], ["H", "2i", 0.3731, 0.0637, 0.5108], ["H", "2i", 0.4674, 0.94, 0.8125], ["H", "2i", 0.4987, 0.7835, 0.9594]], "relaxed_in": "r²SCAN+rVV10", "starting_structure": "a measured one from the Crystallography Open Database"}, "ground_state": {"method": "r²SCAN+rVV10", "program": "dft", "energy_above_hull_meV_per_atom": 126, "magnetic_order": "none"}, "notes_on_the_results": {"notes": ["Every transition is moved up by 0.79 eV, which makes the least direct gap 3.81 eV, as in HSE06. The band gap in HSE06 is 3.76 eV, and without phonons nothing is absorbed between the two.", "The transition across r²SCAN+rVV10's least direct gap, at the zone-boundary point k = (0, 0, 0.5), is forbidden or nearly so: its Kane energy 2|p|²/m is under 0.01 eV. The first transition at that point whose mean Kane energy is 1 eV or more lies 1.11 eV higher.", "Some polarisation reaches 1 per μm at 3.83 eV, and at 4.03 eV all of them do, a spread of 0.20 eV. The first polarisation lies at 44° from c and the last at 20° from a, 69° apart.", "Up to 11 eV, the mean ε₂, smoothed, has peaks of 2.2 at 4.1 eV, 2.4 at 5.0 eV, 3.4 at 5.8 eV and 3.4 at 6.2 eV."]}, "run_times": {"this_property": ["HSE06 single point with band energies (44 atoms, 3×3×3 k-mesh, bands at 9 k-points): 32 s on 32 vCPUs (AMD EPYC).", "r²SCAN+rVV10 single point with independent-particle optics, 2 runs (44 atoms, 48 k-points): 30 s (1 k-point for the optics, 72 empty bands) and 5.7 min (117 empty bands) on 16 vCPUs (AMD EPYC).", "Together these used 1.9 vCPU-hours."]}}